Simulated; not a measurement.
{"formula": "Cu3Si", "space_group": "I4/mmm", "property": "Raman spectrum", "method": {"name": "harmonic modes at Γ, from force constants by perturbation theory in r²SCAN", "program": "The DFT code, with our own scripts for the modes and their symmetries", "known_error": "In our tests on 8 metals, half of 23 measured Raman lines were met within 2.1%, but three were 13 to 15% off."}, "notes": ["The lines' areas aren't calculated.", "The k-points can move a metal's low modes far: in our tests a denser mesh raised one by half in one metal, and made a large imaginary one real in another."], "caution": "Some of these results are doubtful; see the notes after them.", "structure": {"cell": {"a": 3.594, "c": 7.176}, "sites": [["Cu", "2a", 0, 0, 0], ["Cu", "4d", 0, 0.5, 0.25], ["Si", "2b", 0, 0, 0.5]], "relaxed_in": "r²SCAN", "starting_structure": "a calculated one from the Alexandria database"}, "values": {"lines_allowed_by_symmetry": 2, "strongest_line_cm-1": null, "strongest_line_percent_of_area": null, "strongest_line_efficiency_1e-9_per_cm_per_sr": null, "total_efficiency_1e-9_per_cm_per_sr": null, "lines": [{"frequency_cm-1": 142, "symmetry": "B1g", "kinetic_energy_and_motion": "Cu 100%"}, {"frequency_cm-1": 218, "symmetry": "Eg", "kinetic_energy_and_motion": "Cu 100%"}], "optical_modes_by_where_symmetry_allows_them": {"Raman": "B1g + Eg", "infrared": "2A2u + 2Eu"}}, "ground_state": {"method": "r²SCAN", "program": "dft", "energy_above_hull_meV_per_atom": 35, "magnetic_order": "none"}, "notes_on_the_results": {"notes": ["In r²SCAN the crystal has no gap, so any laser would be in resonance.", "A separate calculation of its harmonic spectrum, by frozen waves, found no imaginary mode at its own wavevectors.", "The remaining notes are on the crystal's structure and ground state.", "Another structure of this formula, one built by analogy in space group Pmmn, lies 22 meV per atom below the crystal."]}, "run_times": {"this_property": ["r²SCAN DFPT Γ-point phonons with their ground state (4 atoms, 4,500 k-points): 5.5 min on 16 vCPUs (AMD EPYC)."]}}